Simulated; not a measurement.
{"formula": "ErAu2", "space_group": "I4/mmm", "property": "relaxed structure and ground state", "method": {"name": "vdW-DF2", "program": "VASP 6.6.1", "in_general": "The crystal is relaxed with density functional theory in VASP, a plane-wave PAW code, using vdW-DF2, a nonlocal van der Waals functional, with spin. DFT starts from a learned potential's guess (PET-MAD or PET-OMat) where that lies near the starting structure, and from the starting structure too where the guess goes far. A few collinear magnetic orders are tried wherever a moment survives, and the relaxation keeps the starting symmetry unless such an order lowers it. All this is at 0 K, for perfectly ordered crystals, without zero-point energy, spin–orbit coupling or a Hubbard U. VASP gives the energies, forces and stresses, and our own optimiser moves the atoms and the cell, with the stress corrected for the finite cutoff.", "caveats": ["Holding 4f in the core can leave false steps in formation energy against La and Lu, which keep it in the valence. We haven't measured them in vdW-DF2. A frozen 4f shell overstates the lanthanides' contraction. In our r²SCAN tests against measured cells, insulators' volumes were typically 2% too large with Pr or Nd and 1 to 2% too small with Dy to Tm, against 0.5% too large with Y, La or Lu.", "Our PAW files hold the 4f electrons of Er in the core, as those of a trivalent ion, so its 4f moments and levels are left out unless a method treats that shell by name."]}, "notes": ["Er is calculated as trivalent, with its 4f electrons held in the core, so their moment and levels are left out.", "Holding 4f in the core can leave false steps in formation energy against La and Lu, which keep it in the valence. We haven't measured them in vdW-DF2. A frozen 4f shell overstates the lanthanides' contraction. In our r²SCAN tests against measured cells, insulators' volumes were typically 2% too large with Pr or Nd and 1 to 2% too small with Dy to Tm, against 0.5% too large with Y, La or Lu."], "structure": {"cell": {"a": 3.853, "c": 9.277}, "sites": [["Er", "2a", 0, 0, 0], ["Au", "4e", 0, 0, 0.3383]], "relaxed_in": "vdW-DF2", "starting_structure": "a measured one from the Crystallography Open Database", "before_relaxation": {"space_group": "I4/mmm", "cell": {"a": 3.662, "c": 8.92}, "sites": [["Er", "2a", 0, 0, 0], ["Au", "4e", 0, 0, 0.333]]}}, "values": {"volume_Å3_per_atom": 22.95, "density_g_per_cm3": 13.53, "formation_energy_eV_per_atom": -0.952, "band_gap_eV": 0.0, "magnetic_order_without_4f_moments": "none"}, "measured": ["Measured at an unlisted temperature: a = 3.662 Å and c = 8.920 Å (Atoji, The Journal of Chemical Physics, 1972; COD 1510393). The relaxed volume is 15.1% larger. In the measured cell, the relaxed fractional coordinates put every atom within 0.05 Å of its measured place."], "notes_on_the_results": {"notes": ["Relaxed ErAu₂: space group I4/mmm, 3 atoms in the primitive cell, 22.95 Å³ per atom, 13.53 g/cm³", "Neighbours: Er has 10 Au (8 at 3.11 and 2 at 3.14 Å). Au has 5 Au (1 at 3.00 and 4 at 3.18 Å) and 5 Er (4 at 3.11 and 1 at 3.14 Å). The shortest Er–Er distance is 3.85 Å.", "Formation energy: −0.952 eV per atom, from hcp Er (space group P6_3/mmc) and fcc Au (space group Fm-3m).", "Magnetism: no moments. No lower state came from starting with parallel spins. Er's 4f moment is left out, since its 4f electrons are held in the core.", "Band gap (vdW-DF2): none, so it is a metal. The density of states at the Fermi level, averaged over about 0.1 eV, is 0.42 per eV per atom."]}, "run_times": {"this_calculation": ["VASP, vdW-DF2 single point, 3 runs (3 atoms, light settings): from 22 s (75 k-points, spin-polarised) to 35 s (400 k-points, spin-polarised) on 16 vCPUs, summing to 87 s.", "The learned potential PET-OMat, finite-difference Hessian to precondition DFT's relaxation, 2 runs (3 atoms): 8 to 9 s each on 4 vCPUs (Intel Xeon).", "VASP, vdW-DF2 relaxation, 2 runs (3 atoms, 4 steps): 1.7 min (288 k-points) and 4.2 min (1,600 k-points) on 16 vCPUs.", "VASP, vdW-DF2 single point with band energies (3 atoms, 600 k-points, bands at 153 k-points): 86 s on 16 vCPUs (Intel Xeon).", "Together these used 2.4 vCPU-hours."]}}